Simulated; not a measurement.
{"formula": "Na4GaCr3O8", "space_group": "R-3m", "property": "Bader charges", "method": {"name": "r²SCAN+U (U = 1 eV on Cr), with Bader's analysis of the density", "program": "our DFT code", "known_error": "In our tests on over 100 crystals, our DFT code's and VASP's mean charges of an element differed by 0.01 e in the median, and by about 0.3 e at most, in perchlorates, where our DFT code's match a calculation with all the electrons."}, "notes": ["A Bader charge is not an oxidation state: in a salt it's usually smaller, and in an alloy it also counts how the atoms share the space.", "Our own script averages the atoms' charges, and gives any maximum of the density on a bond between two like atoms of a non-metal or metalloid to those atoms.", "The remaining notes are on the crystal's structure and ground state.", "In our tests on oxides, the gap in r²SCAN with a U missed measured ones by 0.5 eV on average, and was about as often too wide as too narrow.", "r²SCAN+U can choose the wrong magnetic order, or give one to a crystal that really has none."], "caution": "The crystal's structure or ground state is in some doubt; see the notes after the results.", "values": {"mean_charges_e": {"Na": 0.86, "Ga": 1.94, "Cr": 1.82, "O": -1.36}, "mean_basin_volumes_Å3": {"Na": 7.5, "Ga": 7.2, "Cr": 7.8, "O": 12.8}}, "structure": {"cell": {"a": 5.962, "c": 15.888}, "sites": [["Na", "3a", 0, 0, 0], ["Na", "9e", 0.5, 0, 0], ["Ga", "3b", 0, 0, 0.5], ["Cr", "9d", 0.5, 0, 0.5], ["O", "6c", 0, 0, 0.2329], ["O", "18h", 0.1663, 0.8337, 0.5662]], "relaxed_in": "r²SCAN+U (U = 1 eV on Cr)", "starting_structure": "a calculated one from the Alexandria database"}, "ground_state": {"method": "r²SCAN+U", "program": "our DFT code", "energy_above_hull_meV_per_atom": 6, "magnetic_order": "antiferromagnetic", "kind_of_order_is_decided_in_this_method": false}, "notes_on_the_results": {"notes": ["The remaining notes are on the crystal's structure and ground state.", "The magnetic order is undecided, since the lowest states are too close to rank with confidence.", "In its magnetic order, a distortion shifts atoms by up to 0.01 Å, which is averaged out in the structure that is given."]}, "run_times": {"this_property": ["Our DFT code, r²SCAN+U single point with Bader charges (32 atoms, 160 k-points, spin-polarised): 3.8 min on 16 vCPUs (Intel Xeon)."]}}